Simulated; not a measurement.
{"material": "amorphous Bi₃₉Ta₃₇Zr₂₄ oxide", "nominal_atomic_percent": {"Bi": 13.04, "O": 66.56, "Ta": 12.37, "Zr": 8.03}, "how_its_cells_were_made": "The learned potential PET-MAD-S 1.6 cooled 6 melts of about 101 atoms (starting temperature 4200 to 4500 K) at 92 to 99 K/ps, with its pressure corrected to DFT's, to 45% of their starting temperature, and then to 300 K in a few ps. VASP, in r²SCAN+rVV10 without spin, then relaxed each glass's atoms and volume at 0 K. Springs kept the hot anions from pairing. So fast a quench leaves more disorder than a real glass has, and the composition may really crystallise or unmix.", "cell": "Number 5 of 6. One cell's values scatter about the glass's.", "atoms_in_the_cell": {"Bi": 14, "O": 67, "Ta": 12, "Zr": 8}, "structure": {"method": "A learned potential's quench, last relaxed in r²SCAN+rVV10 by our DFT code.", "cubic_cell_side_angstrom": 11.352, "positions_angstrom": {"Bi": [[1.13, 2.8, 4.39], [4.77, 3.01, 1.7], [3.09, 9.11, 8.85], [9.43, 9.09, 1.97], [7.22, 4.35, 9.7], [5.89, 9.19, 11.15], [7.96, 7.97, 4.98], [0.53, 0.44, 1.84], [5.72, 0.65, 6.1], [11.06, 3.44, 8.53], [4.69, 4.92, 4.99], [0.08, 10.8, 9.76], [7.76, 3.49, 6.23], [1.51, 11.13, 6.03]], "O": [[10.82, 0.58, 5.51], [4.14, 1.77, 11.31], [1.49, 2.08, 8.97], [2.86, 7.46, 7.24], [10.66, 7.96, 0.61], [8.12, 7.85, 7.25], [7.86, 1.01, 5.79], [2.79, 6.84, 10.63], [5.52, 7.39, 6.17], [7.02, 0.07, 10.65], [0.18, 7.19, 7.09], [8.16, 8.28, 0.45], [3.23, 6.56, 4.86], [7.75, 6.72, 9.67], [4.65, 9.26, 4.2], [4.39, 10.59, 10.2], [9.6, 6.88, 3.29], [3.11, 4.29, 0.81], [1.01, 5.95, 1.18], [7.23, 2.36, 1.66], [1.11, 9.67, 1.73], [0.49, 3.82, 10.52], [9.14, 4.09, 3.85], [10.04, 5.47, 11.31], [7.0, 5.01, 7.56], [5.6, 4.49, 0.44], [3.4, 4.67, 6.66], [4.56, 9.93, 1.75], [2.61, 7.7, 2.18], [9.92, 10.8, 0.69], [6.55, 7.77, 2.8], [9.61, 9.4, 5.05], [5.2, 6.98, 0.39], [1.26, 9.12, 10.3], [10.09, 7.97, 9.33], [2.15, 1.96, 6.17], [1.12, 2.73, 1.33], [2.22, 0.2, 3.28], [0.2, 4.27, 5.61], [1.42, 10.57, 8.08], [9.11, 1.56, 10.53], [9.44, 6.06, 5.87], [7.21, 10.06, 4.63], [9.82, 5.3, 8.57], [7.3, 10.48, 1.75], [5.45, 8.38, 9.12], [6.4, 0.31, 8.21], [6.37, 2.4, 9.85], [9.19, 0.42, 3.15], [1.38, 0.58, 11.21], [4.38, 5.73, 2.73], [5.52, 0.64, 3.58], [5.35, 5.56, 9.37], [5.74, 2.78, 6.13], [3.34, 3.92, 9.67], [7.86, 5.56, 1.29], [0.83, 6.46, 4.43], [4.08, 1.48, 8.34], [9.31, 11.17, 8.3], [1.32, 4.6, 7.92], [3.89, 9.89, 6.85], [2.21, 9.06, 4.82], [2.86, 4.02, 3.96], [6.49, 4.52, 3.14], [0.25, 4.53, 2.95], [9.71, 3.26, 1.34], [8.35, 2.63, 8.08]], "Ta": [[9.83, 6.91, 7.69], [4.0, 5.41, 10.75], [11.29, 4.31, 0.95], [5.13, 0.94, 9.76], [9.25, 7.09, 10.78], [9.16, 11.25, 4.91], [3.82, 8.36, 5.74], [8.13, 3.95, 2.26], [6.04, 6.24, 1.92], [8.11, 0.94, 9.01], [10.44, 5.58, 4.29], [5.95, 10.31, 3.1]], "Zr": [[2.83, 9.65, 2.95], [2.15, 2.52, 10.9], [2.23, 5.84, 2.93], [1.35, 7.91, 0.54], [2.89, 3.08, 7.79], [6.34, 7.0, 8.05], [1.68, 5.96, 6.39], [8.32, 0.73, 0.86]]}}, "density": {"method": "The volume that VASP's r²SCAN+rVV10 gave after the learned potential's quench.", "known_error": "It was 4% from the measured density (root mean square) in 45 oxide glasses and dense films.", "g_per_cm3": 7.83}, "thermal_conductivity": {"method": "Calculated by the harmonic theory of Allen and Feldman, in r²SCAN+rVV10 without spin, by our plane-wave PAW DFT code. That relaxed the cell's atoms again at its volume, to 0.003 eV/Å, and found its force constants by perturbation theory, at 500 eV and Γ. They were interpolated to 4×4×4 wavevectors, with the long-ranged forces of the Born charges. A mode's diffusivity sums its couplings to the others by the heat flux, and we gave that sum's delta function a Gaussian's standard deviation of 0.96 meV, which is four spacings of the lower half of the modes. The modes have Bose–Einstein statistics, and the structure is frozen at every temperature. Anharmonicity, the long free paths of sound waves, any electrons' heat and a film's interfaces are left out.", "known_error": "It usually reads low, and it failed its check on films. For about 55 bulk oxide glasses at room temperature, it gave a median 0.8 of the measured value, and 0.65 to 1.1 for eight in ten. About a quarter of those were measured as diffusivities, which we multiplied by our own heat capacities. For 19 oxide and nitride films the median was 0.8 too, but that range was 0.5 to 1.6, and it predicted the changes between one laboratory's films no better than assuming none. In–Zn and In–Ga–Zn oxides read 0.45 to 0.75, and no oxide of Hf or Zr could be checked. Other temperatures are nearly unchecked, and the cold values can be much lower still, as Si₃N₄'s was at 100 K.", "at_300_k_w_per_m_k": 0.645, "along_x_y_and_z_at_300_k_w_per_m_k": [0.653, 0.578, 0.703], "by_temperature_w_per_m_k": {"100 K": 0.321, "150 K": 0.441, "200 K": 0.532, "250 K": 0.598, "300 K": 0.645, "400 K": 0.703, "500 K": 0.736, "600 K": 0.755}}, "dielectric_response": {"method": "Perturbation theory in r²SCAN+rVV10 by our DFT code, on a shifted 2×2×2 mesh, with the ions' part from the harmonic modes at Γ. One soft mode can dominate that part in a cell.", "known_error": "These weren't themselves checked against measurements. In 356 oxide cells both constants were a median 2% above those of a method in VASP, whose static constant erred by about 25% against measured oxides. That one was 1.6 to 1.8 times too high for five of nine films with much La or Zr, and only 0.4 to 0.6 of the four highest measured constants, those of Nb₂O₅, SrTa₂O₆, LaLuO₃ and a bismuth borate.", "electronic_dielectric_constant": 4.85, "static_dielectric_constant": 28.6, "mean_born_charges_e": {"Bi": 4.37, "O": -2.6, "Ta": 5.86, "Zr": 5.38}}, "run_times": ["r²SCAN+rVV10 relaxation, perturbation theory with a field and Allen–Feldman sums in our DFT code (101 atoms): 653 s on 16 vCPUs (AMD EPYC)."]}